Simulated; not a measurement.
{"formula": "Mn2NbS6", "space_group": "C2/m", "property": "magnetic moments under pressure", "method": {"name": "r²SCAN+rVV10, from cells of slightly less and more volume with the shape and atoms relaxed, at 0 K", "program": "dft", "known_error": "In our tests of r²SCAN on three strongly magnetic metals, the net moment's fall with pressure was within 12% of the measured one in two of them, but three times too small in YFe₂, and in 29 crystals whose d ln m/d ln V was 1 or more, another meta-GGA found no magnetic order in half, and typically differed by a factor of two in the rest."}, "notes": ["Its molecules, chains or layers are only weakly bound to one another, so the modulus, and any slope per GPa, is rough.", "The remaining notes are on the crystal's structure and ground state.", "Without a U, r²SCAN+rVV10 can turn an insulating sulfide or selenide with moments into a metal, as r²SCAN did GaV₄S₈ in our tests, though most such metals had no gap in HSE06 either.", "r²SCAN+rVV10 can give a metal moments that are too large, or that the real one lacks, and can choose the wrong order."], "caution": "The crystal's structure or ground state is in some doubt; see the notes after the results.", "structure": {"cell": {"a": 14.787, "b": 3.35, "c": 7.208, "beta": 107.75}, "sites": [["Mn", "4i", 0.3343, 0, 0.6698], ["Nb", "2a", 0, 0, 0], ["S", "4i", 0.1697, 0, 0.557], ["S", "4i", 0.1748, 0, 0.1084], ["S", "4i", 0.499, 0, 0.2502]], "relaxed_in": "r²SCAN+rVV10", "starting_structure": "a calculated one from the Alexandria database"}, "values": {"log_moment_slope_with_log_volume": 0.32, "hydrostatic_bulk_modulus_GPa": 32.4}, "ground_state": {"method": "r²SCAN+rVV10", "program": "dft", "energy_above_hull_meV_per_atom": 58, "magnetic_order": "ferromagnetic", "kind_of_order_is_decided_in_this_method": false}, "notes_on_the_results": {"notes": ["With 2% less and more volume (steps of 0.02 in ln V), and the shape and atoms relaxed, in the same magnetic order, the pressure changes by +0.72 and −0.58 GPa, which is a bulk modulus of 32.4 GPa. Each 1% of volume changes a by 0.61%, b by 0.12% and c by 0.44%, and the angles too.", "The integral of the spin density's size, which is 0.79 μB per atom, changes by −0.65% when squeezed and by +0.64% when stretched, so d ln m/d ln V is 0.32. The net moment changes by −0.004 and +0.002 μB per formula unit.", "The remaining notes are on the crystal's structure and ground state.", "The magnetic order is undecided, since the lowest states are too close to rank with confidence."]}, "run_times": {"this_property": ["r²SCAN+rVV10 relaxation in a fixed cell, 9 runs (9 atoms, 525 k-points, spin-polarised): from 21 s (2 steps) to 89 s (4 steps) on 16 vCPUs, summing to 5.4 min."]}}